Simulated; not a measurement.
{"formula": "Ag6Sn5", "space_group": "C2/c", "property": "orbital make-up of the electronic states", "method": {"name": "r²SCAN, with Löwdin's projections of the states", "program": "our DFT code", "known_error": "In our tests on 61 crystals, our DFT code and VASP agreed within 0.05 eV on a centre and 1 point on a share nine times in ten, but another choice of orbitals often changes a share by 10 to 60% of itself, and typically moves a centre by 0.1 eV, or by 0.3 for an early metal's d and 0.7 for a metal's p."}, "notes": ["Our DFT code projects the states on free atoms' orbitals, made orthogonal by Löwdin's method, and our own script averages over energy, so counts and shares are approximate.", "A shell's centre is the mean energy of the middle 80% of its filled states, over all its element's atoms, and its marks are the means around their 10% and 90% points. Its count includes its share of the bonds, so a formally empty shell has one too.", "Energies are from the Fermi level, and states are counted down to −12 eV, or −17 for Sn 5s and Sn 5p. A shell may have gaps between its marks, so its centre is a mean and needn't be a level. Weight in a distant band can pull a mark far out, and the centre too.", "Densities of states are of both spins, and are converged to about 5%, except beside narrow peaks and in dips. Those at the Fermi level are averaged over about 0.1 eV, so beside a steep edge they take in its tail.", "The rest of the states lies in shells that aren't named, such as most elements' outer s, or in no orbital, as between the atoms. Most metals' empty p shells aren't projected on, so their neighbours' counts and shares take in part of that weight.", "These states are calculated without spin–orbit coupling, which would split Sn 5p.", "The remaining notes are on the crystal's structure and ground state.", "r²SCAN puts grey tin, the reference for Sn, about 0.1 eV per atom too far below white tin, the metal (against the real difference in Mehl et al., arXiv:2010.07168). So a metal's formation energy can be about 0.1 eV too high for each Sn atom, as our fit to measured intermetallics also finds, with a wide scatter. That changes its energy above the hull only where elemental Sn is a competing phase."], "structure": {"cell": {"a": 12.071, "b": 7.886, "c": 10.517, "beta": 100.14}, "sites": [["Ag", "4a", 0, 0, 0], ["Ag", "4e", 0, 0.1582, 0.25], ["Ag", "8f", 0.1008, 0.4748, 0.2016], ["Ag", "8f", 0.1949, 0.0122, 0.8906], ["Sn", "4e", 0, 0.7952, 0.25], ["Sn", "8f", 0.1159, 0.33, 0.4733], ["Sn", "8f", 0.2163, 0.157, 0.1434]], "relaxed_in": "r²SCAN", "starting_structure": "a guess, made by putting other elements into another crystal's structure, and relaxing or resizing it with learned potentials"}, "values": {"filled_shells": {"Ag 4d": {"electrons_per_atom": 9.8, "centre_eV": -5.28, "lower_mark_eV": -6.4, "upper_mark_eV": -4.1}, "Sn 5s": {"electrons_per_atom": 1.7, "centre_eV": -7.07, "lower_mark_eV": -9.3, "upper_mark_eV": -1.9}, "Sn 5p": {"electrons_per_atom": 2.7, "centre_eV": -2.93, "lower_mark_eV": -6.5, "upper_mark_eV": -0.5}}, "states_at_the_fermi_level_per_eV_per_atom": 0.36, "mean_states_per_eV_per_atom_in_ranges_from_the_fermi_level": {"−1.5 to 0 eV": 0.38, "−0.3 to 0 eV": 0.35, "0 to 0.3 eV": 0.36, "0 to 1.5 eV": 0.35}, "shares_at_the_fermi_level_percent": {"Sn 5p": 68, "Sn 5s": 11, "Ag 4d": 9, "the rest": 12}, "states_at_the_fermi_level_per_eV_per_atom_of_its_element": {"Ag 4d": 0.061, "Sn 5s": 0.088, "Sn 5p": 0.53}}, "ground_state": {"method": "r²SCAN", "program": "our DFT code", "energy_above_hull_meV_per_atom": 94, "magnetic_order": "none"}, "notes_on_the_results": {"notes": ["Within 1.5 eV of the Fermi level the density of states, per eV and atom and averaged over about 0.1 eV, is highest (0.48) at the lower end of that range. Within 1.5 eV of the Fermi level it is lowest (0.32) at +0.35 eV."]}, "run_times": {"this_property": ["Our DFT code, r²SCAN single point with density of states (22 atoms, 144 k-points, 700-point k-mesh for the density of states): 2.2 min on 16 vCPUs (Intel Xeon)."]}}